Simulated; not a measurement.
{"formula": "CaPt2Bi2", "space_group": "P2_1/m", "property": "plasma frequency and Fermi velocity", "method": {"name": "r²SCAN+rVV10", "program": "The DFT code and BoltzTraP2 26.3.1", "known_error": "In our tests on 28 metals, its plasma frequencies missed the measured ones by 13% in the median and were mostly too high, most of all in the magnets Fe and FeSn, at 1.7 and 2.6 times the measured."}, "notes": ["BoltzTraP2 interpolated the bands from 1818 irreducible k-points. The sums over the Fermi surface are at 300 K, without spin–orbit coupling. The plasma frequency is Drude's, unscreened. All electrons are taken to have one mean free path λ, which isn't calculated. Correlations that make electrons heavier are left out."], "structure": {"cell": {"a": 5.296, "b": 4.568, "c": 10.426, "beta": 103.85}, "sites": [["Ca", "2e", 0.1066, 0.25, 0.2772], ["Pt", "2e", 0.6992, 0.25, 0.8751], ["Pt", "2e", 0.8361, 0.25, 0.4954], ["Bi", "2e", 0.24, 0.25, 0.9679], ["Bi", "2e", 0.4037, 0.25, 0.6203]], "relaxed_in": "r²SCAN+rVV10", "starting_structure": "a calculated one from the Alexandria database"}, "values": {"plasma_frequency_eV": 3.92, "rms_fermi_velocity_1e5_m_per_s": 5.78, "resistivity_times_mean_free_path_1e-16_ohm_m2": 19.8, "lowest_plasma_frequency_eV": 2.35, "highest_plasma_frequency_eV": 4.59, "resistivity_times_mean_free_path_along_best_axis_1e-16_ohm_m2": 14.1, "resistivity_times_mean_free_path_along_worst_axis_1e-16_ohm_m2": 46.8}, "ground_state": {"method": "r²SCAN+rVV10", "program": "dft", "energy_above_hull_meV_per_atom": 102, "magnetic_order": "none"}, "notes_on_the_results": {"notes": ["The plasma frequency is 4.59 eV along b, 4.42 at 2° from the normal to the bc plane and 2.35 at 2° from c, with a root mean square of 3.92. On their own k-mesh, these sums have 0.43 states per eV and atom at the Fermi level.", "The resistivity times λ is 14.1 × 10⁻¹⁶ Ω m² along b, 16.8 at 3° from the normal to the bc plane and 46.8 at 3° from c, with a harmonic mean of 19.8."]}, "run_times": {"this_property": ["r²SCAN+rVV10 single point with band energies, 8 runs (10 atoms, 180 k-points): from 8 s (bands at 98 k-points) to 31 s (bands at 320 k-points) on 16 vCPUs (AMD EPYC), summing to 3.1 min.", "BoltzTraP2, band interpolation and Boltzmann transport, 4 runs (10 atoms, 6 bands): from 4 s (98 irreducible k-points) to 15 s (1,818 irreducible k-points) on 4 vCPUs, summing to 29 s.", "Together these used 51 vCPU-minutes."]}}